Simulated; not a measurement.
{"material": "amorphous Ge₂₃Sb₁₈Se₄₁Te₁₈", "nominal_atomic_percent": {"Ge": 23.0, "Sb": 18.0, "Se": 41.0, "Te": 18.0}, "how_its_cells_were_made": "A learned potential (a NEP) cooled 6 melts of about 100 atoms (starting temperature 1200 K) at 0.7 K/ps, under 0.3 GPa, and another, PET-MAD, annealed them. VASP, in r²SCAN+rVV10 without spin, then relaxed each glass's atoms and volume at 0 K. The melts were cooled under a load, which was chosen to bring six trial glasses near their measured densities. So fast a quench leaves more disorder than a real glass has, and the composition may really crystallise or unmix.", "cell": "Number 6 of 6. One cell's values scatter about the glass's.", "atoms_in_the_cell": {"Ge": 23, "Sb": 18, "Se": 41, "Te": 18}, "structure": {"method": "A learned potential's quench, last relaxed in r²SCAN+rVV10 by our DFT code.", "cubic_cell_side_angstrom": 14.476, "positions_angstrom": {"Ge": [[9.62, 1.88, 13.45], [4.17, 7.58, 10.19], [3.5, 14.1, 12.66], [11.01, 8.55, 12.29], [9.91, 3.96, 9.93], [1.87, 1.62, 0.8], [3.66, 2.26, 4.23], [12.91, 0.95, 0.8], [8.26, 1.95, 7.55], [12.57, 11.92, 1.59], [9.02, 12.83, 6.97], [12.15, 3.27, 8.94], [0.86, 5.13, 4.34], [6.72, 14.41, 4.93], [2.47, 11.1, 10.7], [1.05, 4.9, 9.6], [9.25, 4.39, 4.2], [12.97, 4.71, 5.42], [13.68, 8.77, 3.13], [3.43, 13.7, 5.87], [10.94, 7.6, 4.8], [9.44, 10.93, 13.87], [7.09, 14.37, 12.74]], "Sb": [[3.62, 3.45, 7.65], [8.45, 6.25, 9.68], [5.2, 4.15, 11.42], [12.64, 13.43, 9.29], [9.11, 10.28, 9.78], [8.68, 11.26, 3.5], [13.91, 0.7, 3.26], [0.59, 11.62, 6.75], [0.79, 0.16, 9.44], [5.44, 7.33, 14.1], [8.8, 6.85, 3.1], [3.75, 6.67, 3.34], [4.83, 10.4, 3.09], [6.5, 12.09, 14.05], [14.35, 10.14, 12.99], [0.63, 8.34, 8.73], [9.12, 0.63, 3.83], [5.67, 11.57, 9.31]], "Se": [[3.95, 12.59, 14.41], [2.45, 12.82, 8.15], [11.46, 3.6, 3.86], [1.66, 6.94, 10.75], [2.37, 9.63, 12.73], [3.75, 5.63, 13.02], [2.07, 1.43, 5.79], [10.64, 7.76, 10.02], [7.88, 2.79, 3.04], [5.1, 5.42, 9.07], [9.12, 8.43, 13.67], [10.75, 1.88, 1.08], [6.18, 0.79, 7.12], [11.88, 6.43, 6.68], [0.08, 10.51, 1.63], [2.77, 3.31, 2.26], [11.23, 10.92, 12.05], [0.04, 10.54, 10.08], [13.46, 13.74, 6.83], [3.64, 1.73, 13.72], [1.69, 5.15, 7.31], [14.45, 2.21, 13.95], [1.53, 14.12, 2.05], [12.77, 1.41, 10.39], [12.48, 13.07, 3.67], [8.27, 13.41, 2.0], [1.36, 13.43, 11.8], [8.04, 12.81, 9.31], [7.16, 9.77, 1.97], [12.13, 9.74, 4.66], [12.75, 13.3, 14.17], [10.81, 10.35, 1.41], [10.18, 0.62, 7.19], [9.43, 14.3, 12.23], [1.9, 12.15, 4.62], [4.94, 0.43, 3.36], [4.85, 4.0, 5.32], [5.01, 8.48, 4.78], [13.21, 5.21, 9.92], [13.24, 2.77, 6.92], [8.05, 2.41, 9.88]], "Te": [[2.27, 3.05, 10.83], [6.36, 11.8, 5.32], [6.2, 10.35, 11.81], [5.25, 0.03, 10.77], [1.07, 7.85, 4.69], [8.43, 4.41, 6.7], [12.45, 6.71, 2.14], [13.3, 7.56, 12.92], [8.46, 8.22, 5.57], [6.15, 5.64, 1.79], [7.56, 5.68, 12.27], [10.96, 3.79, 12.37], [3.19, 8.4, 1.21], [7.09, 2.13, 14.07], [3.25, 9.05, 8.07], [0.23, 5.25, 1.75], [10.84, 10.92, 7.66], [6.81, 9.07, 8.41]]}}, "density": {"method": "The volume that VASP's r²SCAN+rVV10 gave after the learned potential's quench.", "known_error": "It was about 4% under the measured density in 32 chalcogenide glasses and films.", "g_per_cm3": 5.14}, "thermal_conductivity": {"method": "Calculated by the harmonic theory of Allen and Feldman, in r²SCAN+rVV10 without spin, by our plane-wave PAW DFT code. That relaxed the cell's atoms again at its volume, to 0.003 eV/Å, and found its force constants by perturbation theory, at 300 eV and Γ. They were interpolated to 4×4×4 wavevectors, with the long-ranged forces of the Born charges. A mode's diffusivity sums its couplings to the others by the heat flux, and we gave that sum's delta function a Gaussian's standard deviation of 0.34 meV, which is four spacings of the lower half of the modes. The modes have Bose–Einstein statistics, and the structure is frozen at every temperature. Anharmonicity, the long free paths of sound waves, any electrons' heat and a film's interfaces are left out.", "known_error": "It usually reads low, and it failed its check on changes. For about 35 chalcogenide glasses and films at room temperature, it gave a median of about 0.75 of the measured value, and 0.6 to 1.15 for eight in ten. Most bulk selenides read about 0.7, as did Ge₂Sb₂Te₅, the best-measured film, while one laboratory's films and two Te-rich glasses mostly read high. It followed the changes among bulk Ge–Ga–Se glasses, but among like tellurides it did worse than assuming none. Other temperatures are unchecked, and many such glasses soften or crystallise below 600 K.", "at_300_k_w_per_m_k": 0.153, "along_x_y_and_z_at_300_k_w_per_m_k": [0.163, 0.154, 0.144], "by_temperature_w_per_m_k": {"100 K": 0.141, "150 K": 0.148, "200 K": 0.151, "250 K": 0.153, "300 K": 0.153, "400 K": 0.154, "500 K": 0.155, "600 K": 0.155}}, "dielectric_response": {"method": "Perturbation theory in r²SCAN+rVV10 by our DFT code, on one shifted k-point, with the ions' part from the harmonic modes at Γ. One soft mode can dominate that part in a cell.", "known_error": "These weren't checked against measurements, and defect levels in a quenched cell's gap can inflate them. In 99 chalcogenide cells the electronic constant was a median 6% above that of a method in VASP, and the static one 9%. In this cell, the program warned that the k-points may be too few for this response.", "electronic_dielectric_constant": 11.9, "static_dielectric_constant": 26.0, "mean_born_charges_e": {"Ge": 2.28, "Sb": 2.94, "Se": -1.88, "Te": -1.57}}, "run_times": ["r²SCAN+rVV10 relaxation, perturbation theory with a field and Allen–Feldman sums in our DFT code (100 atoms): 1,004 s on 16 vCPUs (AMD EPYC)."]}